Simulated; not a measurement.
{"formula": "Y3Ta2N6", "space_group": "I4/mmm", "property": "relaxed structure and formation energy", "method": {"name": "r²SCAN", "program": "dft", "known_error": "On compounds other than oxides and halides in our tests, it missed measured formation enthalpies by 0.06 eV per atom and volumes by 1.6% on average. Its competing phases and elements may have used any of our builds. Put on one zero, their energies agreed within 0.13 meV per atom in nine of ten, but about one magnetic run in fifty ended in another state."}, "notes": ["The values with spin–orbit coupling rest on a further run, with no atom moved. All the others leave it out.", "The hull is built from a list of measured and predicted phases of these elements, in the same method. Most of those were relaxed by a learned potential and then loosely by DFT, which in a few left the potential's cell as it was.", "In our tests the cohesive energies of 22 transition metals missed by 0.4 eV per atom on average, and a compound carries its elements' errors in proportion.", "The states at the Fermi level are averaged over about 0.1 eV.", "A label such as Y1 counts that element's sites, in the structure's order.", "The formation energy is relative to hcp Y (ferromagnetic in r²SCAN, unlike the real metal; the moments lower that metal by about 40 meV per Y atom), bcc Ta and N₂ molecules.", "Our list of phases has no other structure of this formula, so none was compared."], "caution": "Some of these results are doubtful; see the notes after them.", "values": {"formation_energy_eV_per_atom": -1.594, "energy_above_hull_meV_per_atom": 115, "cohesive_energy_eV_per_atom": 6.78, "band_gap_eV": 0.0, "states_at_fermi_level_per_eV_per_atom": 0.11, "unenhanced_sommerfeld_coefficient_mJ_per_K2_per_mol_of_atoms": 0.25, "density_g_per_cm3": 7.84, "volume_Å3_per_atom": 13.73, "magnetic_order": "none", "formation_energy_with_spin_orbit_eV_per_atom": -1.594, "band_gap_with_spin_orbit_eV": 0.0, "states_at_fermi_level_with_spin_orbit_per_eV_per_atom": 0.11, "dimensions_of_bonding": 3, "is_polar": false, "nearest_neighbours_Å": {"Ta–N": 1.93, "Y–N": 2.24}, "neighbours": {"Y1": "8 N at 2.55 Å, 2 Y at 3.40 Å and 8 Ta at 3.41 Å [YN₈ cube]", "Y2": "9 N (1 at 2.24, 4 at 2.70 and 4 at 2.86 Å), 4 Ta at 3.19 Å and 1 Y at 3.40 Å", "Ta": "5 N (1 at 1.93 and 4 at 2.02 Å) and 8 Y (4 at 3.19 and 4 at 3.41 Å)", "N1": "1 Ta at 1.93 Å and 5 Y (1 at 2.24 and 4 at 2.86 Å)", "N2": "2 Ta at 2.02 Å (161° apart) and 4 Y (2 at 2.55 and 2 at 2.70 Å)"}, "shortest_distances_of_other_pairs_Å": {"Ta–Ta": 3.83}, "lowest_mixture_of_other_formulas": [{"formula": "YTa2N4", "space_group": "Cmcm", "share_of_atoms": 0.636, "formation_energy_eV_per_atom": -1.567, "structure_is_from": "OQMD"}, {"formula": "YN", "space_group": "Fm-3m", "share_of_atoms": 0.364, "formation_energy_eV_per_atom": -1.959, "structure_is_from": "the Materials Project"}], "energy_above_that_mixture_meV_per_atom": 115}, "structure": {"cell": {"a": 3.992, "c": 18.95}, "sites": [["Y", "2a", 0, 0, 0], ["Y", "4e", 0, 0, 0.1793], ["Ta", "4e", 0, 0, 0.399], ["N", "4e", 0, 0, 0.2972], ["N", "8g", 0, 0.5, 0.0834]], "relaxed_in": "r²SCAN", "before_relaxation": {"source": "a guess, made by putting other elements into another crystal's structure, and relaxing or resizing it with learned potentials", "space_group": "I4/mmm", "cell": {"a": 4.004, "c": 18.952}, "sites": [["Y", "2a", 0, 0, 0], ["Y", "4e", 0, 0, 0.1794], ["Ta", "4e", 0, 0, 0.399], ["N", "4e", 0, 0, 0.298], ["N", "8g", 0, 0.5, 0.0825]]}}, "notes_on_the_results": {"notes": ["A learned potential took the relaxation's first steps, and DFT finished it. Its relaxation looked for no distortion of lower symmetry, except any that an order of spins or orbitals brings. A separate calculation of its harmonic phonons, in the same method, gave an imaginary mode. That may mean that the crystal would distort at 0 K, but in a metal or a magnet it can also be only an error of that calculation. These values are for the structure as given.", "Through its 8 N, Y1 shares faces with 2 Y, edges with 4 Y and 8 Ta, and corners with 8 Y. Through its 9 N, Y2 shares faces with 5 Y and 4 Ta, edges with 4 Y, and corners with 8 Y and 1 Ta. Through its 5 N, Ta shares faces with 4 Y, edges with 4 Y, and corners with 1 Y and 4 Ta (Ta–N–Ta 161°).", "The relaxed crystal is itself among the listed phases, one built by analogy with a form of Ce₃Ta₂N₆.", "No lower state came from starting with parallel spins."]}, "run_times": {"relaxation_and_ground_state": ["The learned potential PET-MAD, first guess at the structure, which DFT may not use (11 atoms): 15 s on 4 vCPUs (AMD EPYC).", "r²SCAN single point, 5 runs (11 atoms): from 8 s (64 k-points, spin-polarised) to 19 s (675 k-points) on 4 vCPUs (AMD EPYC), summing to 63 s.", "r²SCAN relaxation (11 atoms, 243 k-points, 7 steps): 7 s on 16 vCPUs (AMD EPYC).", "r²SCAN single point with band energies (11 atoms, 400 k-points, bands at 157 k-points): 12 s on 16 vCPUs (AMD EPYC).", "r²SCAN single point with density of states (11 atoms, 144 k-points, 1,152-point k-mesh for the density of states): 12 s on 4 vCPUs (AMD EPYC).", "r²SCAN+SOC single point with density of states (11 atoms, 144 k-points, 1,152-point k-mesh for the density of states): 15 s on 16 vCPUs (AMD EPYC).", "Together these used 15 vCPU-minutes."]}}